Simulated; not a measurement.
{"material": "TiSi on ZnSe(110)", "family": "semiconductors under one contact", "design": {"semiconductor": "ZnSe", "face": "(110)", "contact": "TiSi"}, "name": "TiSi on ZnSe(110)", "semiconductor": "ZnSe", "semiconductor_face": "(110)", "contact": "TiSi", "contact_structure": "FeB type", "contact_space_group": "Pnma", "spin": "none, so any magnetic order is left out", "terminating_element": null, "segregated_element": null, "method": "Periodic cells of alternating semiconductor and contact, each with two interfaces and its own orientation of the contact, which takes the strain. The learned potential PET-MAD chose each cell's endings and arrangement. Our DFT code then relaxed all but the semiconductor's middle in r²SCAN (PAW, 480 eV). A barrier joins r²SCAN's Fermi level to the bulk's HSE06 band edges through the electrostatic potential in that middle, with spin–orbit coupling in the valence edge. It and the interface energy are means of the cell's two interfaces. The interface energy is against the bulk semiconductor and the strained contact, whose strain energy is the learned potential's, at the chemical potentials given, which are in the middle of any range that is left free, and against the pure element for any added atoms. That with no reservoir has each cell at the potentials that favour it least, of those that the two crystals allow. A relaxation has settled once its forces are under 0.12 eV/Å and the next step promises under 0.03 eV, or once they are under 0.35 eV/Å and two steps have gained under 0.03 eV.", "check_against_measurements": {"summary": "The calculated electron barriers were compared with 84 published values, for cleanly laid metals and a few silicides on 16 semiconductors, and their difference between two semiconductors under one contact was 0.42 eV off (root mean square), or 0.38 eV without two partly finished cases. Diamond, SiC, GaN and ZnO were then set aside, as their barriers had been 0.6 to 1.2 eV off in separate checks of changing the contact, and on the other eleven it was 0.30 eV off, against 0.58 eV for predicting none, with barriers that were 0.16 eV too low on average, and nearly 0.4 eV on ZnS, ZnTe and CdTe. The difference between two contacts on one III–V crystal was worse than predicting none, and so was that between two nitrides or other such compounds on Si or Ge. On Ge, counting a later comparison, six of the seven contacts that were calculated under 0.35 eV measure 0.49 to 0.60. The ordered alloys, InAs, GaSb, AlSb, AlP, BP, BAs, BeTe, CdSe, the polar faces of CdS, compound contacts on any of these but Si and Ge, hole barriers, interface energies and the effect of changing the face are unchecked.", "properties": {"electron barrier": {"bar": "missed, with an error in a change of 0.42 eV, against a bar of 0.40 and 1.50 for predicting no change, once two partly finished cases are counted", "least_change_taken_as_resolved": "0.45 eV"}}, "failed": {"a barrier's change between two contacts on one III–V crystal": "an error in a change of 0.22 eV, against a bar of 0.40 and 0.17 for predicting no change", "a barrier's change between two nitrides or other such compounds on Si or Ge": "an error in a change of 0.36 eV, against a bar of 0.40 and 0.26 for predicting no change"}}, "notes": ["every interface is clean and at 0 K; the search lets the outer 3 to 4 Å of each crystal mix, which for a reactive metal can take up most or all of the contact, as that may be only 11 Å thick", "the search is short and can miss the lowest arrangement, and the barriers have no image lowering or band bending", "the k-mesh is shifted to leave out the zone's centre, so states at a band's very edge aren't sampled; a negative barrier means that the Fermi level lies in the band, and its size is rough", "VASP supplied the band edges' small steps from the k-mesh to the true extrema, and the spin–orbit shift"], "caution": "Some of these results are doubtful; see the notes after them.", "electron_barrier_eV": 0.68, "hole_barrier_eV": 1.61, "hse06_band_gap_eV": 2.29, "interface_energy_J_per_m2": 0.83, "interface_energy_with_no_reservoir_J_per_m2": 1.89, "values_are": "means over the cells", "cells_without_a_result": 0, "barrier_standard_error_eV": 0.1, "barrier_standard_error_is": "from the 0.14 eV by which such a contact's cells usually scatter", "chemical_potentials_against_the_elements_eV": {"Zn": -0.85, "Se": -0.85, "Ti": -0.8, "Si": -0.8}, "cells": [{"contact_face": "(100)", "contact_strains_percent": [-1.6, -4.5], "area_angstrom2": 68.1, "formula": "Se48Si32Ti40Zn43", "electron_barrier_eV": 0.73, "hole_barrier_eV": 1.57, "interface_energy_J_per_m2": 0.75, "rough_electron_barriers_at_the_semiconductors_upper_and_lower_faces_from_the_field_in_its_middle_eV": [0.87, 0.58], "k_mesh": [4, 4, 1], "largest_force_eV_per_angstrom": 0.111, "relaxation_settled": true, "thickest_mixed_layer_angstrom": 0.0, "contact_atoms": 72, "contact_atoms_over_3.6_angstrom_from_the_semiconductors": 49, "structure_from_the_learned_potential": {"lattice_angstrom": [[4.007, 5.667, 0.0], [-8.015, 5.667, 0.0], [-3.208, 3.278, 46.598]], "species": ["Si", "Si", "Si", "Si", "Si", "Si", "Si", "Si", "Ti", "Ti", "Ti", "Ti", "Ti", "Ti", "Ti", "Ti", "Se", "Se", "Se", "Zn", "Se", "Zn", "Zn", "Se", "Zn", "Se", "Zn", "Se", "Se", "Zn", "Se", "Se", "Se", "Zn", "Zn", "Zn", "Zn", "Zn", "Zn", "Se", "Se", "Se", "Se", "Se", "Se", "Zn", "Zn", "Zn", "Se", "Se", "Se", "Zn", "Zn", "Zn", "Se", "Se", "Se", "Zn", "Zn", "Zn", "Se", "Se", "Se", "Zn", "Zn", "Zn", "Se", "Se", "Se", "Zn", "Zn", "Zn", "Se", "Se", "Se", "Zn", "Zn", "Zn", "Se", "Se", "Se", "Zn", "Zn", "Zn", "Se", "Se", "Se", "Zn", "Zn", "Zn", "Zn", "Zn", "Zn", "Se", "Se", "Se", "Zn", "Zn", "Se", "Se", "Zn", "Se", "Zn", "Se", "Se", "Se", "Se", "Ti", "Ti", "Ti", "Ti", "Ti", "Ti", "Ti", "Ti", "Si", "Si", "Si", "Si", "Si", "Si", "Si", "Si", "Ti", "Ti", "Ti", "Ti", "Ti", "Ti", "Ti", "Ti", "Si", "Si", "Si", "Si", "Si", "Si", "Si", "Si", "Ti", "Ti", "Ti", "Ti", "Ti", "Ti", "Ti", "Ti", "Si", "Si", "Si", "Si", "Si", "Si", "Si", "Si", "Ti", "Ti", "Ti", "Ti", "Ti", "Ti", "Ti", "Ti"], "cartesian_positions_angstrom": [[-5.009, 9.7, -18.741], [-7.014, 6.862, -18.737], [-1.025, 6.893, -18.698], [-3.005, 4.047, -18.697], [1.165, 7.47, -18.097], [-4.843, 7.454, -18.083], [-0.825, 4.651, -18.064], [-2.856, 10.285, -18.023], [3.064, 6.11, -17.301], [1.084, 3.282, -17.295], [-2.952, 6.083, -17.234], [-0.916, 8.972, -17.233], [-1.913, 3.248, -16.268], [0.093, 6.192, -16.243], [-5.969, 6.19, -16.228], [-4.017, 8.873, -16.203], [0.048, 1.877, -15.446], [-1.972, 7.541, -15.398], [2.049, 4.73, -15.4], [-4.016, 4.689, -14.858], [0.992, 7.872, -14.275], [-0.662, 4.584, -14.25], [-3.09, 10.571, -14.202], [-4.895, 7.255, -14.159], [-5.895, 8.409, -12.2], [-3.992, 4.41, -12.047], [-2.152, 2.794, -11.963], [-0.002, 4.029, -11.999], [-3.969, 10.01, -11.981], [-1.935, 8.833, -11.542], [-5.992, 7.165, -10.059], [1.96, 7.019, -10.033], [-1.965, 7.041, -9.992], [0.008, 5.563, -10.043], [-4.037, 5.722, -10.0], [-3.966, 11.418, -9.969], [-2.028, 2.805, -8.022], [-6.001, 8.518, -8.0], [-1.984, 8.506, -7.982], [-4.003, 4.262, -8.029], [-3.988, 9.929, -8.026], [-0.021, 4.219, -8.012], [-2.004, 7.084, -6.011], [-6.011, 7.084, -6.011], [-2.004, 1.417, -6.011], [-4.007, 5.667, -6.011], [-8.014, 5.667, -6.011], [0.0, 5.667, -6.011], [-4.007, 4.25, -4.007], [-4.007, 9.918, -4.007], [0.0, 4.25, -4.007], [-2.004, 8.501, -4.007], [-6.011, 8.501, -4.007], [-2.004, 2.834, -4.007], [-2.004, 7.084, -2.004], [-6.011, 7.084, -2.004], [-2.004, 1.417, -2.004], [-4.007, 5.667, -2.004], [-8.014, 5.667, -2.004], [0.0, 5.667, -2.004], [-4.007, 4.25, 0.0], [-4.007, 9.918, 0.0], [0.0, 4.25, 0.0], [-2.004, 8.501, 0.0], [-6.011, 8.501, 0.0], [-2.004, 2.834, 0.0], [-2.004, 7.084, 2.004], [-6.011, 7.084, 2.004], [-2.004, 1.417, 2.004], [-4.007, 5.667, 2.004], [-8.014, 5.667, 2.004], [0.0, 5.667, 2.004], [-4.007, 4.25, 4.007], [-4.007, 9.918, 4.007], [0.0, 4.25, 4.007], [-2.004, 8.501, 4.007], [-6.011, 8.501, 4.007], [-2.004, 2.834, 4.007], [-2.004, 7.084, 6.011], [-6.011, 7.084, 6.011], [-2.004, 1.417, 6.011], [-4.007, 5.667, 6.011], [-8.014, 5.667, 6.011], [0.0, 5.667, 6.011], [-0.001, 4.234, 7.986], [-4.012, 9.9, 8.012], [-4.001, 4.274, 8.041], [-2.015, 2.841, 7.991], [-1.983, 8.495, 8.026], [-6.018, 8.483, 8.025], [-4.041, 11.385, 9.952], [0.003, 5.603, 10.008], [-3.975, 5.668, 10.078], [1.965, 7.083, 10.002], [-6.013, 7.037, 10.036], [-1.964, 7.097, 10.06], [-2.025, 3.173, 11.637], [-1.888, 8.758, 11.83], [-4.084, 9.852, 11.886], [0.016, 4.284, 12.02], [-6.134, 8.458, 11.992], [-3.953, 4.446, 12.184], [-4.014, 10.236, 14.253], [-6.158, 7.312, 14.435], [-2.034, 8.436, 14.505], [-2.091, 2.288, 15.024], [-0.094, 5.134, 15.116], [-4.077, 3.622, 15.953], [-0.118, 0.971, 16.006], [1.828, 3.7, 16.008], [-2.014, 6.478, 16.032], [-3.132, 9.374, 16.771], [-5.156, 6.563, 16.799], [-1.104, 3.7, 16.952], [0.898, 6.562, 16.952], [2.989, 5.07, 17.765], [-3.047, 5.045, 17.751], [-1.012, 7.891, 17.808], [0.984, 2.237, 17.831], [-5.262, 4.504, 18.257], [-3.242, 7.333, 18.266], [0.805, 4.494, 18.43], [-1.203, 1.65, 18.434], [-3.146, 3.025, 19.294], [-7.136, 5.835, 19.271], [-1.156, 5.846, 19.289], [-5.119, 8.68, 19.269], [-4.154, 5.85, 20.178], [-0.134, 3.02, 20.262], [-2.147, 8.688, 20.182], [1.872, 5.849, 20.263], [-2.236, 4.501, 21.155], [-6.226, 7.326, 21.14], [-0.23, 7.332, 21.148], [-4.224, 10.159, 21.145], [-6.035, 5.064, 21.724], [-2.042, 2.239, 21.754], [-4.032, 7.895, 21.723], [-0.038, 5.074, 21.754], [-4.129, 3.712, 22.658], [-0.112, 0.876, 22.661], [-2.124, 6.548, 22.66], [1.891, 3.708, 22.661], [-5.126, 6.546, 23.596], [-1.117, 3.711, 23.61], [-3.121, 9.379, 23.596], [0.885, 6.543, 23.61], [-3.041, 5.071, 24.518], [0.973, 2.235, 24.528], [-1.036, 7.906, 24.52], [2.975, 5.068, 24.526], [-5.233, 4.5, 25.118], [-1.222, 1.66, 25.124], [-3.23, 7.333, 25.116], [0.783, 4.492, 25.13], [-3.14, 3.014, 26.023], [-7.148, 5.853, 26.039], [-1.139, 5.849, 26.018], [-5.142, 8.686, 26.042], [-4.138, 5.857, 26.988], [-0.139, 3.003, 27.006], [-2.142, 8.688, 26.99], [1.871, 5.853, 27.002]]}, "structure_relaxed_in_r2scan": {"lattice_angstrom": [[4.007, 5.667, 0.0], [-8.015, 5.667, 0.0], [-3.214, 3.278, 46.597]], "species": ["Si", "Si", "Si", "Si", "Si", "Si", "Si", "Si", "Ti", "Ti", "Ti", "Ti", "Ti", "Ti", "Ti", "Ti", "Se", "Se", "Se", "Zn", "Se", "Zn", "Zn", "Se", "Zn", "Se", "Zn", "Se", "Se", "Zn", "Se", "Se", "Se", "Zn", "Zn", "Zn", "Zn", "Zn", "Zn", "Se", "Se", "Se", "Se", "Se", "Se", "Zn", "Zn", "Zn", "Se", "Se", "Se", "Zn", "Zn", "Zn", "Se", "Se", "Se", "Zn", "Zn", "Zn", "Se", "Se", "Se", "Zn", "Zn", "Zn", "Se", "Se", "Se", "Zn", "Zn", "Zn", "Se", "Se", "Se", "Zn", "Zn", "Zn", "Se", "Se", "Se", "Zn", "Zn", "Zn", "Se", "Se", "Se", "Zn", "Zn", "Zn", "Zn", "Zn", "Zn", "Se", "Se", "Se", "Zn", "Zn", "Se", "Se", "Zn", "Se", "Zn", "Se", "Se", "Se", "Se", "Ti", "Ti", "Ti", "Ti", "Ti", "Ti", "Ti", "Ti", "Si", "Si", "Si", "Si", "Si", "Si", "Si", "Si", "Ti", "Ti", "Ti", "Ti", "Ti", "Ti", "Ti", "Ti", "Si", "Si", "Si", "Si", "Si", "Si", "Si", "Si", "Ti", "Ti", "Ti", "Ti", "Ti", "Ti", "Ti", "Ti", "Si", "Si", "Si", "Si", "Si", "Si", "Si", "Si", "Ti", "Ti", "Ti", "Ti", "Ti", "Ti", "Ti", "Ti"], "cartesian_positions_angstrom": [[-4.998, 9.703, -18.758], [-7.002, 6.861, -18.757], [-1.011, 6.873, -18.739], [-2.994, 4.032, -18.722], [1.164, 7.448, -18.105], [-4.842, 7.47, -18.086], [-0.829, 4.637, -18.073], [-2.851, 10.297, -18.036], [3.075, 6.104, -17.295], [1.079, 3.28, -17.301], [-2.944, 6.085, -17.282], [-0.92, 8.958, -17.289], [-1.946, 3.224, -16.29], [0.064, 6.183, -16.252], [-5.928, 6.193, -16.242], [-4.002, 8.895, -16.22], [0.062, 1.877, -15.45], [-1.973, 7.54, -15.462], [2.048, 4.724, -15.413], [-4.064, 4.622, -14.838], [0.997, 7.896, -14.232], [-0.683, 4.566, -14.27], [-3.059, 10.614, -14.201], [-4.874, 7.234, -14.106], [-5.896, 8.396, -12.223], [-4.002, 4.41, -11.998], [-2.15, 2.787, -11.969], [-0.0, 4.025, -11.997], [-3.979, 10.032, -11.978], [-1.955, 8.854, -11.507], [-5.993, 7.176, -10.036], [1.957, 7.022, -10.013], [-1.968, 7.036, -9.977], [0.009, 5.555, -10.064], [-4.05, 5.731, -9.987], [-3.966, 11.426, -9.976], [-2.03, 2.812, -8.028], [-6.003, 8.529, -8.004], [-1.984, 8.505, -7.988], [-4.004, 4.265, -8.011], [-3.986, 9.934, -8.017], [-0.022, 4.228, -8.006], [-2.004, 7.084, -6.011], [-6.011, 7.084, -6.011], [-2.004, 1.417, -6.011], [-4.007, 5.667, -6.011], [-8.014, 5.667, -6.011], [0.0, 5.667, -6.011], [-4.007, 4.25, -4.007], [-4.007, 9.918, -4.007], [0.0, 4.25, -4.007], [-2.004, 8.501, -4.007], [-6.011, 8.501, -4.007], [-2.004, 2.834, -4.007], [-2.004, 7.084, -2.004], [-6.011, 7.084, -2.004], [-2.004, 1.417, -2.004], [-4.007, 5.667, -2.004], [-8.014, 5.667, -2.004], [0.0, 5.667, -2.004], [-4.007, 4.25, 0.0], [-4.007, 9.918, 0.0], [0.0, 4.25, 0.0], [-2.004, 8.501, 0.0], [-6.011, 8.501, 0.0], [-2.004, 2.834, 0.0], [-2.004, 7.084, 2.004], [-6.011, 7.084, 2.004], [-2.004, 1.417, 2.004], [-4.007, 5.667, 2.004], [-8.014, 5.667, 2.004], [0.0, 5.667, 2.004], [-4.007, 4.25, 4.007], [-4.007, 9.918, 4.007], [0.0, 4.25, 4.007], [-2.004, 8.501, 4.007], [-6.011, 8.501, 4.007], [-2.004, 2.834, 4.007], [-2.004, 7.084, 6.011], [-6.011, 7.084, 6.011], [-2.004, 1.417, 6.011], [-4.007, 5.667, 6.011], [-8.014, 5.667, 6.011], [0.0, 5.667, 6.011], [0.001, 4.231, 7.977], [-4.01, 9.902, 8.004], [-4.001, 4.278, 8.034], [-2.018, 2.842, 7.993], [-1.984, 8.499, 8.03], [-6.014, 8.482, 8.036], [-4.035, 11.368, 9.971], [0.001, 5.596, 10.008], [-3.971, 5.666, 10.09], [1.968, 7.069, 9.98], [-6.011, 7.032, 10.027], [-1.96, 7.095, 10.045], [-2.027, 3.17, 11.608], [-1.9, 8.756, 11.831], [-4.08, 9.857, 11.904], [0.013, 4.274, 12.002], [-6.124, 8.457, 12.004], [-3.948, 4.434, 12.174], [-3.977, 10.223, 14.306], [-6.156, 7.346, 14.435], [-2.018, 8.436, 14.508], [-2.091, 2.277, 15.031], [-0.083, 5.132, 15.121], [-4.072, 3.608, 15.972], [-0.093, 0.989, 16.033], [1.809, 3.677, 16.041], [-1.986, 6.479, 16.038], [-3.141, 9.392, 16.757], [-5.169, 6.556, 16.829], [-1.112, 3.707, 16.963], [0.886, 6.57, 16.974], [2.97, 5.083, 17.77], [-3.057, 5.055, 17.745], [-1.017, 7.892, 17.824], [0.969, 2.247, 17.862], [-5.266, 4.5, 18.263], [-3.248, 7.338, 18.263], [0.8, 4.494, 18.455], [-1.205, 1.653, 18.456], [-3.148, 3.032, 19.299], [-7.138, 5.834, 19.275], [-1.164, 5.847, 19.298], [-5.121, 8.686, 19.271], [-4.154, 5.853, 20.176], [-0.137, 3.02, 20.297], [-2.154, 8.691, 20.198], [1.874, 5.85, 20.289], [-2.24, 4.502, 21.161], [-6.23, 7.327, 21.143], [-0.238, 7.338, 21.148], [-4.224, 10.158, 21.149], [-6.034, 5.066, 21.716], [-2.055, 2.243, 21.764], [-4.036, 7.894, 21.717], [-0.048, 5.083, 21.762], [-4.139, 3.715, 22.649], [-0.116, 0.881, 22.637], [-2.128, 6.553, 22.648], [1.884, 3.713, 22.639], [-5.134, 6.549, 23.603], [-1.129, 3.718, 23.62], [-3.128, 9.382, 23.6], [0.87, 6.553, 23.632], [-3.05, 5.076, 24.508], [0.966, 2.236, 24.516], [-1.049, 7.912, 24.514], [2.968, 5.072, 24.515], [-5.237, 4.5, 25.111], [-1.223, 1.662, 25.123], [-3.237, 7.331, 25.11], [0.78, 4.492, 25.124], [-3.142, 3.016, 25.988], [-7.149, 5.851, 26.007], [-1.14, 5.852, 25.985], [-5.148, 8.683, 26.009], [-4.14, 5.848, 26.983], [-0.129, 3.008, 27.001], [-2.139, 8.681, 26.973], [1.875, 5.852, 26.998]]}}, {"contact_face": "(101)", "contact_strains_percent": [4.0, -2.3], "area_angstrom2": 90.8, "formula": "Se55Si36Ti43Zn50", "electron_barrier_eV": 0.64, "hole_barrier_eV": 1.65, "interface_energy_J_per_m2": 0.9, "k_mesh": [4, 2, 1], "largest_force_eV_per_angstrom": 0.052, "relaxation_settled": true, "thickest_mixed_layer_angstrom": 0.0, "contact_atoms": 79, "contact_atoms_over_3.6_angstrom_from_the_semiconductors": 49, "structure_from_the_learned_potential": {"lattice_angstrom": [[8.015, 0.0, 0.0], [0.0, 11.334, 0.0], [0.696, 4.971, 40.809]], "species": ["Si", "Si", "Ti", "Si", "Ti", "Ti", "Si", "Si", "Si", "Si", "Si", "Si", "Ti", "Ti", "Si", "Si", "Ti", "Si", "Ti", "Ti", "Ti", "Ti", "Ti", "Ti", "Se", "Zn", "Se", "Se", "Se", "Zn", "Se", "Se", "Se", "Se", "Zn", "Zn", "Zn", "Zn", "Zn", "Zn", "Zn", "Zn", "Se", "Se", "Se", "Se", "Se", "Se", "Se", "Se", "Zn", "Zn", "Zn", "Zn", "Se", "Se", "Se", "Se", "Zn", "Zn", "Zn", "Zn", "Se", "Se", "Se", "Se", "Zn", "Zn", "Zn", "Zn", "Se", "Se", "Se", "Se", "Zn", "Zn", "Zn", "Zn", "Se", "Se", "Se", "Se", "Zn", "Zn", "Zn", "Zn", "Se", "Se", "Se", "Se", "Zn", "Zn", "Zn", "Zn", "Se", "Se", "Se", "Se", "Zn", "Zn", "Zn", "Zn", "Se", "Se", "Se", "Se", "Zn", "Zn", "Zn", "Zn", "Zn", "Zn", "Se", "Zn", "Zn", "Se", "Se", "Se", "Zn", "Zn", "Se", "Zn", "Se", "Zn", "Se", "Se", "Se", "Se", "Se", "Ti", "Ti", "Ti", "Ti", "Ti", "Ti", "Ti", "Si", "Ti", "Ti", "Si", "Ti", "Si", "Si", "Si", "Si", "Si", "Si", "Si", "Ti", "Si", "Ti", "Ti", "Si", "Si", "Ti", "Ti", "Ti", "Ti", "Ti", "Ti", "Ti", "Ti", "Ti", "Si", "Si", "Si", "Si", "Si", "Si", "Si", "Si", "Si", "Si", "Si", "Si", "Ti", "Ti", "Ti", "Ti", "Ti", "Ti", "Ti", "Ti", "Ti"], "cartesian_positions_angstrom": [[1.4, 3.602, -16.334], [1.382, 11.168, -16.316], [7.615, 1.723, -16.331], [1.385, 7.392, -16.301], [7.621, 5.493, -16.321], [7.617, 9.272, -16.3], [4.953, 5.493, -15.963], [4.966, 9.274, -15.952], [4.933, 1.721, -15.924], [6.23, 3.6, -15.2], [6.24, 11.18, -15.182], [6.259, 7.372, -15.108], [3.603, 7.384, -14.879], [3.583, 11.148, -14.857], [1.835, 5.504, -14.82], [1.84, 9.279, -14.791], [3.585, 3.628, -14.823], [1.835, 1.714, -14.775], [0.336, 3.596, -13.924], [0.339, 11.148, -13.866], [0.38, 7.404, -13.783], [5.81, 9.306, -13.46], [5.75, 5.422, -13.457], [5.772, 1.736, -13.354], [4.266, 11.019, -12.43], [3.126, 7.488, -12.349], [4.256, 3.704, -12.356], [7.941, 5.321, -12.184], [7.908, 9.476, -12.014], [0.112, 1.891, -11.857], [5.917, 7.245, -10.09], [6.141, 1.439, -10.09], [1.833, 1.417, -10.073], [2.132, 7.144, -10.018], [3.977, 0.212, -10.044], [7.97, 11.118, -9.904], [7.97, 5.973, -9.817], [4.098, 5.822, -9.6], [6.084, 2.799, -8.037], [1.919, 2.791, -8.038], [5.937, 8.489, -8.013], [2.09, 8.539, -7.99], [4.014, 10.034, -8.095], [8.013, 4.308, -8.05], [4.004, 4.116, -7.976], [8.012, 9.802, -7.933], [6.011, 7.084, -6.011], [6.011, 1.417, -6.011], [2.004, 7.084, -6.011], [2.004, 1.417, -6.011], [0.0, 0.0, -6.011], [0.0, 5.667, -6.011], [4.007, 0.0, -6.011], [4.007, 5.667, -6.011], [0.0, 9.918, -4.007], [0.0, 4.25, -4.007], [4.007, 9.918, -4.007], [4.007, 4.25, -4.007], [2.004, 2.834, -4.007], [2.004, 8.501, -4.007], [6.011, 2.834, -4.007], [6.011, 8.501, -4.007], [2.004, 1.417, -2.004], [2.004, 7.084, -2.004], [6.011, 1.417, -2.004], [6.011, 7.084, -2.004], [4.007, 5.667, -2.004], [4.007, 0.0, -2.004], [0.0, 5.667, -2.004], [0.0, 0.0, -2.004], [4.007, 4.25, 0.0], [4.007, 9.918, 0.0], [0.0, 4.25, 0.0], [0.0, 9.918, 0.0], [6.011, 8.501, 0.0], [6.011, 2.834, 0.0], [2.004, 8.501, 0.0], [2.004, 2.834, 0.0], [6.011, 7.084, 2.004], [6.011, 1.417, 2.004], [2.004, 7.084, 2.004], [2.004, 1.417, 2.004], [0.0, 0.0, 2.004], [0.0, 5.667, 2.004], [4.007, 0.0, 2.004], [4.007, 5.667, 2.004], [0.0, 9.918, 4.007], [0.0, 4.25, 4.007], [4.007, 9.918, 4.007], [4.007, 4.25, 4.007], [2.004, 2.834, 4.007], [2.004, 8.501, 4.007], [6.011, 2.834, 4.007], [6.011, 8.501, 4.007], [2.004, 1.417, 6.011], [2.004, 7.084, 6.011], [6.011, 1.417, 6.011], [6.011, 7.084, 6.011], [4.007, 5.667, 6.011], [4.007, 0.0, 6.011], [0.0, 5.667, 6.011], [0.0, 0.0, 6.011], [0.031, 9.866, 7.991], [4.008, 9.913, 7.99], [4.005, 4.255, 8.018], [8.001, 4.281, 8.094], [5.997, 2.849, 7.994], [1.998, 2.85, 8.025], [2.059, 8.441, 8.028], [5.987, 8.45, 8.046], [0.018, 0.296, 9.566], [4.143, 5.804, 9.918], [5.907, 1.27, 9.97], [7.882, 5.842, 10.052], [3.915, 11.053, 10.204], [2.045, 7.107, 10.076], [2.033, 1.443, 10.139], [5.99, 7.324, 10.163], [3.207, 8.975, 11.318], [6.091, 2.754, 11.842], [4.15, 4.29, 11.895], [1.982, 3.167, 11.901], [7.873, 4.408, 12.088], [5.569, 4.983, 13.786], [5.927, 8.569, 13.812], [6.099, 1.073, 13.826], [1.686, 6.777, 14.107], [1.64, 10.459, 14.127], [1.693, 2.757, 14.296], [3.379, 8.64, 14.312], [0.118, 4.781, 15.071], [0.111, 8.597, 15.217], [0.172, 0.969, 15.268], [5.542, 10.456, 15.594], [5.596, 2.815, 15.643], [5.57, 6.836, 15.676], [4.141, 4.813, 16.475], [2.349, 6.71, 16.593], [2.324, 10.447, 16.627], [4.096, 1.018, 16.634], [2.364, 2.92, 16.674], [4.083, 8.603, 16.697], [7.704, 6.688, 16.932], [7.709, 2.918, 16.958], [7.652, 10.457, 16.991], [0.976, 4.811, 17.687], [0.955, 8.575, 17.739], [0.977, 1.02, 17.751], [6.332, 4.805, 18.104], [4.518, 6.66, 18.104], [6.328, 1.048, 18.124], [6.312, 8.555, 18.124], [4.551, 2.94, 18.097], [4.541, 10.487, 18.119], [3.09, 4.786, 19.139], [3.087, 8.582, 19.154], [3.11, 1.044, 19.16], [0.528, 6.674, 19.488], [0.53, 10.469, 19.513], [0.531, 2.931, 19.499], [5.322, 6.69, 20.539], [5.327, 10.472, 20.552], [5.325, 2.912, 20.545], [7.106, 4.803, 20.564], [7.113, 8.576, 20.567], [7.118, 1.03, 20.574], [2.661, 6.685, 20.898], [2.665, 10.477, 20.91], [2.659, 2.916, 20.915], [3.955, 4.8, 21.683], [3.951, 8.58, 21.687], [3.96, 1.03, 21.699], [7.523, 6.69, 22.026], [7.52, 10.465, 22.037], [7.523, 2.919, 22.041], [1.295, 4.802, 22.052], [1.297, 8.578, 22.045], [1.295, 1.025, 22.065], [6.083, 4.811, 23.098], [6.08, 8.565, 23.09], [6.096, 1.025, 23.105], [3.518, 6.68, 23.437], [3.511, 10.476, 23.447], [3.512, 2.916, 23.459]]}, "structure_relaxed_in_r2scan": {"lattice_angstrom": [[8.015, 0.0, 0.0], [0.0, 11.334, 0.0], [0.736, 4.976, 40.86]], "species": ["Si", "Si", "Ti", "Si", "Ti", "Ti", "Si", "Si", "Si", "Si", "Si", "Si", "Ti", "Ti", "Si", "Si", "Ti", "Si", "Ti", "Ti", "Ti", "Ti", "Ti", "Ti", "Se", "Zn", "Se", "Se", "Se", "Zn", "Se", "Se", "Se", "Se", "Zn", "Zn", "Zn", "Zn", "Zn", "Zn", "Zn", "Zn", "Se", "Se", "Se", "Se", "Se", "Se", "Se", "Se", "Zn", "Zn", "Zn", "Zn", "Se", "Se", "Se", "Se", "Zn", "Zn", "Zn", "Zn", "Se", "Se", "Se", "Se", "Zn", "Zn", "Zn", "Zn", "Se", "Se", "Se", "Se", "Zn", "Zn", "Zn", "Zn", "Se", "Se", "Se", "Se", "Zn", "Zn", "Zn", "Zn", "Se", "Se", "Se", "Se", "Zn", "Zn", "Zn", "Zn", "Se", "Se", "Se", "Se", "Zn", "Zn", "Zn", "Zn", "Se", "Se", "Se", "Se", "Zn", "Zn", "Zn", "Zn", "Zn", "Zn", "Se", "Zn", "Zn", "Se", "Se", "Se", "Zn", "Zn", "Se", "Zn", "Se", "Zn", "Se", "Se", "Se", "Se", "Se", "Ti", "Ti", "Ti", "Ti", "Ti", "Ti", "Ti", "Si", "Ti", "Ti", "Si", "Ti", "Si", "Si", "Si", "Si", "Si", "Si", "Si", "Ti", "Si", "Ti", "Ti", "Si", "Si", "Ti", "Ti", "Ti", "Ti", "Ti", "Ti", "Ti", "Ti", "Ti", "Si", "Si", "Si", "Si", "Si", "Si", "Si", "Si", "Si", "Si", "Si", "Si", "Ti", "Ti", "Ti", "Ti", "Ti", "Ti", "Ti", "Ti", "Ti"], "cartesian_positions_angstrom": [[1.389, 3.607, -16.374], [1.375, 11.168, -16.358], [7.632, 1.724, -16.382], [1.372, 7.391, -16.338], [7.626, 5.506, -16.352], [7.622, 9.271, -16.34], [4.971, 5.496, -15.993], [4.99, 9.28, -15.974], [4.956, 1.721, -16.022], [6.261, 3.583, -15.267], [6.269, 11.205, -15.245], [6.261, 7.379, -15.096], [3.59, 7.395, -14.933], [3.615, 11.176, -14.932], [1.855, 5.491, -14.874], [1.835, 9.296, -14.855], [3.623, 3.594, -14.913], [1.828, 1.713, -14.801], [0.353, 3.598, -13.923], [0.348, 11.161, -13.859], [0.436, 7.374, -13.791], [5.933, 9.416, -13.515], [5.825, 5.325, -13.512], [5.766, 1.746, -13.481], [4.27, 11.013, -12.476], [3.129, 7.443, -12.37], [4.254, 3.707, -12.417], [7.974, 5.326, -12.166], [7.969, 9.525, -11.964], [-0.024, 1.916, -11.842], [5.901, 7.235, -10.08], [6.135, 1.417, -10.055], [1.815, 1.414, -10.099], [2.122, 7.138, -10.007], [3.964, 0.227, -10.091], [7.971, 11.095, -9.899], [7.957, 5.978, -9.803], [4.08, 5.832, -9.548], [6.09, 2.798, -8.041], [1.91, 2.768, -8.066], [5.922, 8.501, -8.027], [2.098, 8.54, -7.999], [4.009, 10.046, -8.095], [8.015, 4.303, -8.034], [3.999, 4.102, -7.951], [8.01, 9.793, -7.907], [6.011, 7.084, -6.011], [6.011, 1.417, -6.011], [2.004, 7.084, -6.011], [2.004, 1.417, -6.011], [0.0, 0.0, -6.011], [0.0, 5.667, -6.011], [4.007, 0.0, -6.011], [4.007, 5.667, -6.011], [0.0, 9.918, -4.007], [0.0, 4.25, -4.007], [4.007, 9.918, -4.007], [4.007, 4.25, -4.007], [2.004, 2.834, -4.007], [2.004, 8.501, -4.007], [6.011, 2.834, -4.007], [6.011, 8.501, -4.007], [2.004, 1.417, -2.004], [2.004, 7.084, -2.004], [6.011, 1.417, -2.004], [6.011, 7.084, -2.004], [4.007, 5.667, -2.004], [4.007, 0.0, -2.004], [0.0, 5.667, -2.004], [0.0, 0.0, -2.004], [4.007, 4.25, 0.0], [4.007, 9.918, 0.0], [0.0, 4.25, 0.0], [0.0, 9.918, 0.0], [6.011, 8.501, 0.0], [6.011, 2.834, 0.0], [2.004, 8.501, 0.0], [2.004, 2.834, 0.0], [6.011, 7.084, 2.004], [6.011, 1.417, 2.004], [2.004, 7.084, 2.004], [2.004, 1.417, 2.004], [0.0, 0.0, 2.004], [0.0, 5.667, 2.004], [4.007, 0.0, 2.004], [4.007, 5.667, 2.004], [0.0, 9.918, 4.007], [0.0, 4.25, 4.007], [4.007, 9.918, 4.007], [4.007, 4.25, 4.007], [2.004, 2.834, 4.007], [2.004, 8.501, 4.007], [6.011, 2.834, 4.007], [6.011, 8.501, 4.007], [2.004, 1.417, 6.011], [2.004, 7.084, 6.011], [6.011, 1.417, 6.011], [6.011, 7.084, 6.011], [4.007, 5.667, 6.011], [4.007, 0.0, 6.011], [0.0, 5.667, 6.011], [0.0, 0.0, 6.011], [0.045, 9.867, 7.987], [4.007, 9.912, 7.96], [4.015, 4.258, 8.013], [8.013, 4.278, 8.066], [6.004, 2.856, 7.993], [2.014, 2.853, 8.033], [2.068, 8.428, 8.045], [5.99, 8.466, 8.045], [0.054, 0.292, 9.585], [4.152, 5.781, 9.946], [5.92, 1.251, 9.926], [7.896, 5.853, 10.021], [3.922, 11.079, 10.161], [2.066, 7.113, 10.093], [2.059, 1.456, 10.139], [5.996, 7.319, 10.138], [3.327, 8.995, 11.251], [6.079, 2.724, 11.802], [4.185, 4.309, 11.942], [2.019, 3.17, 11.953], [7.878, 4.368, 11.985], [5.873, 5.015, 13.678], [5.812, 8.575, 13.784], [6.08, 1.137, 13.811], [1.682, 6.773, 14.128], [1.595, 10.469, 14.127], [1.693, 2.793, 14.342], [3.298, 8.654, 14.374], [0.124, 4.788, 15.206], [0.014, 8.568, 15.261], [0.129, 1.014, 15.303], [5.491, 10.466, 15.585], [5.557, 2.859, 15.64], [5.518, 6.82, 15.667], [4.106, 4.823, 16.571], [2.297, 6.719, 16.64], [2.286, 10.453, 16.651], [4.073, 1.02, 16.67], [2.318, 2.918, 16.748], [4.048, 8.61, 16.72], [7.658, 6.686, 16.964], [7.668, 2.923, 16.995], [7.626, 10.466, 16.98], [0.945, 4.819, 17.753], [0.92, 8.585, 17.772], [0.944, 1.016, 17.783], [6.304, 4.815, 18.137], [4.506, 6.678, 18.129], [6.304, 1.04, 18.146], [6.282, 8.569, 18.138], [4.544, 2.93, 18.129], [4.524, 10.493, 18.142], [3.099, 4.796, 19.174], [3.07, 8.59, 19.179], [3.106, 1.043, 19.191], [0.52, 6.691, 19.511], [0.519, 10.477, 19.528], [0.526, 2.925, 19.519], [5.329, 6.696, 20.558], [5.332, 10.476, 20.576], [5.339, 2.922, 20.572], [7.106, 4.809, 20.583], [7.103, 8.585, 20.576], [7.107, 1.03, 20.596], [2.66, 6.69, 20.91], [2.665, 10.485, 20.924], [2.668, 2.919, 20.927], [3.97, 4.806, 21.717], [3.961, 8.585, 21.71], [3.983, 1.035, 21.73], [7.541, 6.698, 22.04], [7.544, 10.475, 22.057], [7.547, 2.917, 22.058], [1.3, 4.809, 22.063], [1.295, 8.584, 22.055], [1.304, 1.032, 22.079], [6.113, 4.806, 23.108], [6.105, 8.586, 23.095], [6.124, 1.031, 23.151], [3.534, 6.691, 23.446], [3.545, 10.484, 23.459], [3.549, 2.916, 23.472]]}}], "notes_on_the_results": {"notes": ["in cells 1 and 2 the two interfaces together are rich in the semiconductor's anions, as the search could choose among a face's endings and add atoms; a real contact with fewer to draw on could have another barrier", "the search could add or remove atoms at the chemical potentials given, as if from a reservoir, and the interface energy includes what that gained; had the two crystals been their only source, with pure elements left over, the same cells would give 1.89 J/m², or less if those elements reacted in turn", "the calculated gap is 0.2 to 0.4 eV narrower than the measured one"]}, "run_times": ["structure search with the learned potential PET-MAD, 4 runs (141 to 184 atoms): 864 to 1,091 s each on 16 vCPUs (AMD EPYC).", "r²SCAN relaxation in our DFT code, 2 runs (163 to 184 atoms): 196 to 390 s each on 16 vCPUs (AMD EPYC).", "r²SCAN single point in our DFT code (163 atoms): 469 s on 60 vCPUs (AMD EPYC).", "r²SCAN single point in our DFT code (184 atoms): 154 s on 60 vCPUs (AMD EPYC)."]}